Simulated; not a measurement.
{"material": "amorphous Pr₀.₈Hf₀.₂O₁.₆ on 4H-SiC", "family": "amorphous insulators on GaN and silicon carbide", "design": {"channel": "4H-SiC", "host": "Pr", "guest": "Hf", "share": 0.2, "nitrogen": 0}, "what": "one cell of amorphous Pr₀.₈Hf₀.₂O₁.₆", "formula": "Hf7Pr28O56", "method": "Quenched from the melt with the learned potential PET-MAD, which also gave the vibrations, and relaxed with its cell in r²SCAN (our DFT code). The gap with vibrations is from one snapshot, so its difference from the gap at rest is noisy. A gap is at Γ. It passes over one filled level for every 20 anions, and up to as many empty ones that are spread over fewer than ten atoms. The optical permittivity is from r²SCAN in VASP.", "check_against_measurements": {"summary": "Barriers for holes were compared with 18 photoemission values from three groups, mostly of simple oxides on GaN. A change of insulator within one group's values was 0.63 eV off, against 1.03 eV for predicting no change, but among the metal oxides alone it was hardly better than predicting no change. Barriers for electrons failed the same check (1.6 eV off, no better than no change), and oxynitrides, the interface's own dipole and the other properties are unchecked.", "properties": {"barrier for holes": {"bar": "missed, with an error in a change of 0.63 eV, where 0.5 was allowed and predicting no change gives 1.03", "least_change_taken_as_resolved": "0.65 eV"}}, "failed": {"barrier for electrons": "an error in a change of 1.63 eV, against a bar of 0.50 and 1.60 for predicting no change"}}, "known_limit": "Against 12 measured cases on GaN and SiC, ten of this method's conduction edges were within about 0.8 eV, as often high as low. MgO's was about 3 eV too low, and that of an oxide of Al and Ti 1.5 eV too high. So a change in the barrier for electrons between insulators was no better than predicting none. Where our DFT code holds a lanthanide's 4f shell in the core, it uses pslibrary's PAW files with an added f projector. That projector was set by agreement with VASP, so a repeat in VASP isn't wholly independent.", "caveats": ["The learned potential treated Pr as La. DFT has Pr with its 4f shell in the core, so the edges leave out any 4f levels.", "By our own rule, a cell is partly crystallised if its cations' strongest Bragg peak is over half a perfect crystal's. Glassy ones have 0.15 to 0.4 of it, and some lie between.", "The hybrid's gaps of these glasses can miss those of real films by about 2 eV either way. Silica's is 9.9 eV against a measured 8.9 (Afanas'ev and Stesmans, 2000), and MgO's barriers on GaN are 2.3 eV for holes and 0.1 for electrons, against a measured 1.2 and 2.8 (Supardan and colleagues, 2019)."], "quench_ps": 13.8, "partly_crystallised": true, "density_g_cm3": 7.178, "optical_permittivity_zz": 4.303, "gap_ev": {"r2scan": 3.868, "hse06": 4.837, "dielectric_dependent_pbe0": 5.422, "dielectric_dependent_pbe0_with_vibrations": 5.39}, "cations": {"Hf": {"anions_around": 5.857, "median_bond_angstrom": 2.069}, "Pr": {"anions_around": 6.857, "median_bond_angstrom": 2.452}}, "largest_force_left_ev_angstrom": 0.025, "structure_from_learned_potential": {"lattice_angstrom": [[11.317, 0.0, 0.0], [0.0, 11.317, 0.0], [0.0, 0.0, 11.317]], "sites_fractional": [["O", 0.2902, 0.3465, 0.1429], ["Hf", 0.701, 0.7908, 0.1282], ["O", 0.5422, 0.0763, 0.0468], ["O", 0.8151, 0.1297, 0.9428], ["Pr", 0.6409, 0.5713, 0.5365], ["Pr", 0.1991, 0.5331, 0.1629], ["O", 0.5856, 0.4289, 0.3532], ["O", 0.5618, 0.231, 0.8448], ["Pr", 0.9381, 0.4363, 0.3378], ["O", 0.9987, 0.9987, 0.8093], ["Pr", 0.1519, 0.8166, 0.2195], ["Pr", 0.8907, 0.2846, 0.0609], ["O", 0.6311, 0.3369, 0.1035], ["O", 0.4529, 0.2128, 0.2551], ["Pr", 0.6414, 0.0348, 0.8633], ["Pr", 0.1877, 0.0541, 0.8624], ["O", 0.2764, 0.6726, 0.3148], ["Hf", 0.6491, 0.4989, 0.1848], ["O", 0.8192, 0.2414, 0.3386], ["O", 0.8406, 0.5784, 0.472], ["O", 0.751, 0.8319, 0.9616], ["O", 0.2864, 0.4216, 0.3881], ["Hf", 0.4176, 0.3817, 0.2869], ["O", 0.0185, 0.1197, 0.5636], ["O", 0.4994, 0.0413, 0.7007], ["Pr", 0.2059, 0.5946, 0.4928], ["Hf", 0.4449, 0.2101, 0.7032], ["O", 0.3551, 0.194, 0.5501], ["O", 0.3366, 0.6624, 0.7897], ["Pr", 0.6816, 0.2763, 0.4988], ["O", 0.8473, 0.9229, 0.4651], ["Pr", 0.3929, 0.9346, 0.0608], ["Pr", 0.9416, 0.5215, 0.6627], ["O", 0.8256, 0.4745, 0.1666], ["Pr", 0.9638, 0.0731, 0.3674], ["O", 0.2101, 0.925, 0.6735], ["O", 0.516, 0.372, 0.6469], ["Pr", 0.9181, 0.9588, 0.0153], ["O", 0.3107, 0.2197, 0.8139], ["O", 0.76, 0.4184, 0.641], ["O", 0.047, 0.6141, 0.2873], ["O", 0.5968, 0.1065, 0.4126], ["Pr", 0.1698, 0.7422, 0.879], ["Pr", 0.439, 0.2606, 0.0143], ["O", 0.1717, 0.1621, 0.3304], ["O", 0.0554, 0.3592, 0.1822], ["O", 0.0703, 0.6885, 0.6385], ["O", 0.3338, 0.9091, 0.2574], ["O", 0.6671, 0.6057, 0.0382], ["Pr", 0.8903, 0.5973, 0.0025], ["O", 0.4148, 0.4488, 0.8834], ["Pr", 0.3781, 0.064, 0.3941], ["Pr", 0.0219, 0.896, 0.6172], ["O", 0.0855, 0.2354, 0.9691], ["O", 0.2783, 0.1135, 0.06], ["O", 0.0586, 0.4474, 0.4988], ["O", 0.4225, 0.6189, 0.5527], ["O", 0.3149, 0.898, 0.881], ["O", 0.2565, 0.4457, 0.6637], ["Hf", 0.4105, 0.5183, 0.7068], ["Pr", 0.4634, 0.6445, 0.9695], ["O", 0.7319, 0.1505, 0.6437], ["O", 0.6625, 0.7535, 0.6048], ["Pr", 0.6675, 0.9598, 0.5501], ["Pr", 0.1739, 0.3869, 0.8596], ["Hf", 0.7008, 0.7571, 0.7844], ["Pr", 0.1676, 0.2794, 0.539], ["O", 0.4649, 0.89, 0.4778], ["Pr", 0.8811, 0.7454, 0.3581], ["O", 0.6764, 0.672, 0.2788], ["O", 0.7632, 0.9156, 0.7369], ["O", 0.9997, 0.1053, 0.1581], ["Pr", 0.4581, 0.7476, 0.3297], ["O", 0.1065, 0.8853, 0.0189], ["O", 0.7402, 0.9483, 0.1975], ["Pr", 0.652, 0.1385, 0.217], ["O", 0.4597, 0.5178, 0.1731], ["O", 0.0953, 0.5575, 0.9642], ["O", 0.0436, 0.331, 0.717], ["O", 0.887, 0.7595, 0.1468], ["O", 0.8603, 0.4052, 0.9029], ["Hf", 0.1569, 0.2076, 0.1561], ["O", 0.84, 0.6456, 0.8069], ["Pr", 0.9094, 0.176, 0.7429], ["O", 0.5864, 0.5884, 0.7602], ["O", 0.5236, 0.7915, 0.1297], ["Pr", 0.4009, 0.8463, 0.6858], ["O", 0.0602, 0.8783, 0.385], ["O", 0.5448, 0.82, 0.8484], ["Pr", 0.6668, 0.4107, 0.8279], ["O", 0.2808, 0.7022, 0.0545]]}, "structure_after_r2scan": {"lattice_angstrom": [[11.923, -0.022, 0.098], [-0.022, 11.325, -0.134], [0.098, -0.134, 10.438]], "sites_fractional": [["O", 0.2503, 0.3444, 0.0814], ["Hf", 0.6779, 0.8094, 0.1576], ["O", 0.547, 0.1117, 0.0419], ["O", 0.8263, 0.1349, 0.9477], ["Pr", 0.6682, 0.5924, 0.5308], ["Pr", 0.1929, 0.5067, 0.2087], ["O", 0.6373, 0.4227, 0.3725], ["O", 0.5884, 0.2642, 0.7762], ["Pr", 0.9107, 0.4259, 0.364], ["O", 0.018, 0.9968, 0.807], ["Pr", 0.169, 0.8106, 0.1903], ["Pr", 0.8942, 0.2873, 0.0729], ["O", 0.6449, 0.3506, 0.0832], ["O", 0.4552, 0.2527, 0.2716], ["Pr", 0.6629, 0.0746, 0.8511], ["Pr", 0.207, 0.0524, 0.8474], ["O", 0.2547, 0.6769, 0.3385], ["Hf", 0.6541, 0.5058, 0.1905], ["O", 0.8236, 0.229, 0.3192], ["O", 0.8584, 0.5993, 0.4841], ["O", 0.7052, 0.8814, 0.9832], ["O", 0.2848, 0.4184, 0.3842], ["Hf", 0.4499, 0.41, 0.3747], ["O", 0.0353, 0.1178, 0.5584], ["O", 0.4951, 0.0401, 0.7244], ["Pr", 0.214, 0.5942, 0.5321], ["Hf", 0.4378, 0.2009, 0.692], ["O", 0.3164, 0.154, 0.5709], ["O", 0.3394, 0.6507, 0.7367], ["Pr", 0.6764, 0.2766, 0.5519], ["O", 0.8583, 0.9216, 0.4578], ["Pr", 0.4311, 0.9466, 0.046], ["Pr", 0.9496, 0.5251, 0.6929], ["O", 0.8257, 0.4879, 0.1812], ["Pr", 0.9671, 0.0704, 0.3574], ["O", 0.2211, 0.8994, 0.6765], ["O", 0.4815, 0.3497, 0.5714], ["Pr", 0.91, 0.9446, 0.9905], ["O", 0.3331, 0.2193, 0.8353], ["O", 0.7738, 0.4308, 0.641], ["O", 0.0335, 0.6277, 0.2186], ["O", 0.5745, 0.1252, 0.4446], ["Pr", 0.1711, 0.7304, 0.8504], ["Pr", 0.4349, 0.2856, 0.0349], ["O", 0.1779, 0.1544, 0.3228], ["O", 0.0452, 0.3422, 0.2092], ["O", 0.0691, 0.696, 0.6492], ["O", 0.3389, 0.9063, 0.2403], ["O", 0.6521, 0.6026, 0.0292], ["Pr", 0.9216, 0.6135, 0.0243], ["O", 0.4248, 0.4461, 0.8795], ["Pr", 0.376, 0.0681, 0.3796], ["Pr", 0.0404, 0.899, 0.6035], ["O", 0.0816, 0.221, 0.9474], ["O", 0.2822, 0.1016, 0.0628], ["O", 0.0676, 0.4684, 0.4815], ["O", 0.4497, 0.5724, 0.4993], ["O", 0.295, 0.8843, 0.9156], ["O", 0.2722, 0.4273, 0.6599], ["Hf", 0.4279, 0.5, 0.6916], ["Pr", 0.448, 0.6379, 0.9759], ["O", 0.7669, 0.1304, 0.6474], ["O", 0.6254, 0.7772, 0.6214], ["Pr", 0.6773, 0.9578, 0.5261], ["Pr", 0.1852, 0.3856, 0.864], ["Hf", 0.6858, 0.7724, 0.8087], ["Pr", 0.1671, 0.2834, 0.5174], ["O", 0.4601, 0.8965, 0.4747], ["Pr", 0.9079, 0.7447, 0.3474], ["O", 0.6641, 0.6762, 0.3031], ["O", 0.7625, 0.9145, 0.7486], ["O", 0.0107, 0.0778, 0.1367], ["Pr", 0.4397, 0.7391, 0.335], ["O", 0.0468, 0.8001, 0.0049], ["O", 0.6691, 0.9556, 0.2604], ["Pr", 0.6421, 0.1664, 0.236], ["O", 0.4731, 0.5086, 0.2122], ["O", 0.0716, 0.5523, 0.8854], ["O", 0.0522, 0.339, 0.7035], ["O", 0.8461, 0.7835, 0.145], ["O", 0.8734, 0.4122, 0.9066], ["Hf", 0.1534, 0.1971, 0.1376], ["O", 0.8124, 0.654, 0.8225], ["Pr", 0.9385, 0.1819, 0.75], ["O", 0.5798, 0.5734, 0.7428], ["O", 0.5115, 0.7776, 0.1339], ["Pr", 0.4159, 0.8483, 0.6859], ["O", 0.064, 0.8771, 0.3674], ["O", 0.5215, 0.8053, 0.8681], ["Pr", 0.6863, 0.4421, 0.8632], ["O", 0.2637, 0.6484, 0.0528]]}, "run_times": ["r²SCAN and HSE06 on the channel's crystal in our DFT code (8 atoms): 8 s on 16 vCPUs (Intel Xeon).", "melt, quench and vibrations of the glass with PET-MAD, 6 runs (91 atoms): 1,453 to 1,594 s each on 4 vCPUs (AMD EPYC).", "r²SCAN relaxation of the glass in our DFT code, 6 runs (91 atoms): 273 to 526 s each on 16 vCPUs (AMD EPYC, Intel Xeon).", "levels of the glass in our DFT code, once with HSE06 and twice with dielectric-dependent PBE0, 6 runs (91 atoms): 202 to 621 s each on 16 vCPUs (AMD EPYC, Intel Xeon).", "melt and quench of the insulator on the channel with PET-MAD, 10 runs (271 atoms): 1,224 to 1,669 s each on 16 vCPUs (AMD EPYC).", "r²SCAN relaxation of the stack in our DFT code, 10 runs (367 atoms): 248 to 739 s each on 16 vCPUs (AMD EPYC, Intel Xeon)."]}